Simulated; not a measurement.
{"material": "Mo(110) on YAlO₃(001) (orthorhombic perovskite structure)", "family": "metal films on oxides and halides", "design": {"metal": "Mo(110)", "substrate": "YAlO3(001)"}, "interface": "Mo(110) on YAlO₃(001) (orthorhombic perovskite structure)", "metal_structure": "bcc", "model": "A clean film on a clean face, at 0 K. It is strained to a common cell with at least six of its atoms to a layer, and never to a smaller one or a multiple of that, even where the two lattices match, so it usually meets the face at many different sites. The work of adhesion is the work to part them, or twice the metal's surface energy if that is less. The contact angle follows from it by the Young–Dupré equation.", "method": "r²SCAN+rVV10 with PAW at 450 eV, in the DFT code. The learned potential PET-MAD searched for the face's reconstruction and the film's placing, and DFT relaxed the lowest that it found, with the ceramic's lower half held and the film's outer layers rigid. There is no dipole correction. Each material's crystal and surface energy, and an insulator's band edges, were calculated once beforehand, and aren't among this design's timed runs.", "check_against_measurements": {"summary": "The work of adhesion was compared with published wetting, mostly read at second hand (Harding 1970, Ogino 1973, Li 1992, Gladkikh 2015, and others). Nearly all is of liquid drops, whose works were divided by 0.78, the median ratio of the liquids' measured tensions to the calculated surface energies. On 46 pairs, changes were 0.73 J/m² off, against 0.84 for predicting none, but changes of substrate alone were no better than predicting none, and Fe, Co and Ni on silica came out about 1 J/m² too low. So the least change is supported only for a change of metal. A single contact angle, fitted to all pairs, does better, at 0.60. Pairs that reacted in the laboratory were left out, though some are allowed here, such as Ti on MgO. The angle was not scored, and the height and the barrier are unchecked. Three pairs that were found later, on Y₂O₃ and BaTiO₃, were missed by 0.4 to 0.6 J/m², and leave those figures nearly as they are. Only 16 of the listed crystals were compared, so the rest are unchecked, as are films of Sb, Bi and compounds.", "properties": {"work of adhesion": {"bar": "missed, with an error in a change of 0.73 J/m² where at most 0.45 was allowed, and 73% of signs right where 80% were needed", "least_change_taken_as_resolved": "0.8 J/m²"}}, "failed": {"a work of adhesion's change between two substrates": "an error in a change of 0.68 J/m², against a bar of 0.45 and 0.60 for predicting no change"}}, "caution": "Some of these results are doubtful; see the notes after them.", "work_of_adhesion_J_per_m2": 1.94, "work_to_part_J_per_m2": 1.94, "work_to_part_before_sides_relax_J_per_m2": 2.79, "work_to_part_by_PET_MAD_J_per_m2": 1.53, "given_back_as_sides_relax_J_per_m2": {"film": 0.19, "ceramic": 0.66}, "contact_angle_degrees": 115, "metal_surface_energy_J_per_m2": 3.37, "ceramic_surface_energy_mean_of_both_faces_J_per_m2": 2.05, "first_layer_above_highest_ceramic_atom_angstrom": 1.61, "first_layer_to_nearest_ceramic_atom": {"Mo–O": {"least_angstrom": 2.01, "mean_angstrom": 2.44, "film_atoms": 11, "film_atoms_near_the_least": 7, "near_means_within_angstrom": 0.35}, "Mo–Y": {"least_angstrom": 2.95, "mean_angstrom": 3.33, "film_atoms": 11, "film_atoms_near_the_least": 5, "near_means_within_angstrom": 0.35}, "Mo–Al": {"least_angstrom": 2.92, "mean_angstrom": 3.38, "film_atoms": 11, "film_atoms_near_the_least": 5, "near_means_within_angstrom": 0.35}}, "in_the_top_angstrom_of_a_cell_of_the_bare_face": "3 O, 2 Y and 2 Al", "area_angstrom2": 78.2, "film_principal_strains": [0.0187, -0.0014], "angle_as_laid_between_film_shortest_in_plane_bond_and_face_shortest_repeat_degrees": 29.0, "k_mesh": [5, 2, 1], "electron_barrier_with_HSE06_edges_eV": 3.03, "ceramic_HSE06_gap_on_its_mesh_eV": 7.38, "barrier_range_over_the_middle_atoms_eV": 0.66, "barrier_definition": "The bulk's HSE06 conduction edge, lined up on the electrostatic potential at the slab's middle atoms, less the slab's r²SCAN+rVV10 Fermi level. The range is the span of those atoms' line-ups. That span is between single sites of a thin, relaxed slab, and isn't the mean's error. In 173 test designs the innermost atoms alone moved the mean by at most about 0.25 eV.", "bulk_HSE06_and_r2SCAN_edges_seconds_on_16_CPUs": 37, "crystals": ["YAlO₃ is indexed in Pnma, with a = 5.310 Å, b = 7.362 Å, c = 5.168 Å, as DFT relaxed it. It started from the Materials Project's entry mp-3792, which PET-MAD relaxed first."], "structure_relaxed_by_PET_MAD": {"cell_angstrom": [[5.31, 0.0, 0.0], [0.0, 14.724, 0.0], [0.0, 0.0, 29.122]], "elements": ["O", "O", "O", "O", "O", "O", "Y", "Y", "Al", "Al", "Al", "Al", "Y", "Y", "O", "O", "O", "O", "O", "O", "O", "O", "O", "O", "O", "O", "Y", "Y", "Al", "Al", "Al", "Al", "Y", "Y", "O", "O", "O", "O", "O", "O", "O", "O", "O", "O", "O", "O", "Y", "Y", "Al", "Al", "Al", "Al", "Y", "Y", "O", "O", "O", "O", "O", "O", "O", "O", "O", "O", "O", "O", "Y", "Y", "Al", "Al", "Al", "Al", "Y", "Y", "O", "O", "O", "O", "O", "O", "Mo", "Mo", "Mo", "Mo", "Mo", "Mo", "Mo", "Mo", "Mo", "Mo", "Mo", "Mo", "Mo", "Mo", "Mo", "Mo", "Mo", "Mo", "Mo", "Mo", "Mo", "Mo", "Mo", "Mo", "Mo", "Mo", "Mo", "Mo", "Mo", "Mo", "Mo", "Mo", "Mo", "Mo", "Mo", "Mo", "Mo", "Mo", "Mo", "Mo", "Mo", "Mo", "Mo", "Mo"], "positions_angstrom": [[4.372, 0.128, 5.5], [4.372, 7.49, 5.5], [4.372, 3.552, 5.5], [4.372, 10.914, 5.5], [2.663, 5.521, 6.019], [2.663, 12.883, 6.019], [0.112, 1.84, 6.329], [0.112, 9.202, 6.329], [2.821, 14.673, 6.464], [2.821, 7.311, 6.464], [2.821, 3.731, 6.464], [2.821, 11.093, 6.464], [5.104, 5.521, 6.278], [5.104, 12.883, 6.278], [2.458, 1.84, 6.543], [2.458, 9.202, 6.543], [1.14, 3.955, 7.418], [1.14, 11.317, 7.418], [1.14, 7.088, 7.418], [1.14, 14.45, 7.418], [3.743, 7.078, 8.01], [3.743, 14.44, 8.01], [3.744, 3.965, 8.01], [3.744, 11.327, 8.01], [5.176, 1.84, 8.546], [5.176, 9.202, 8.546], [2.369, 5.521, 8.914], [2.369, 12.883, 8.914], [0.015, 14.723, 8.976], [0.015, 7.361, 8.976], [0.015, 3.682, 8.976], [0.015, 11.044, 8.976], [2.898, 1.84, 9.026], [2.898, 9.202, 9.026], [0.138, 5.521, 9.398], [0.138, 12.884, 9.398], [1.557, 3.358, 10.051], [1.557, 10.72, 10.051], [1.557, 0.323, 10.051], [1.557, 7.685, 10.051], [4.214, 0.321, 10.533], [4.239, 7.668, 10.56], [4.231, 3.374, 10.551], [4.228, 10.722, 10.547], [2.795, 5.525, 11.19], [2.791, 12.875, 11.18], [0.262, 1.83, 11.508], [0.27, 9.209, 11.511], [2.644, 14.727, 11.569], [2.668, 7.364, 11.586], [2.665, 3.674, 11.579], [2.657, 11.037, 11.584], [5.065, 5.521, 11.611], [5.031, 12.874, 11.601], [2.523, 1.849, 11.993], [2.529, 9.194, 11.98], [1.114, 4.006, 12.655], [1.092, 11.375, 12.657], [1.133, 7.041, 12.701], [1.037, 14.404, 12.557], [3.773, 7.069, 13.194], [3.714, 14.463, 13.145], [3.788, 3.99, 13.174], [3.725, 11.28, 13.18], [5.152, 1.851, 13.779], [5.194, 9.209, 13.754], [2.434, 5.484, 14.14], [2.394, 12.897, 14.163], [-0.013, 14.711, 14.112], [0.036, 7.366, 14.195], [0.046, 3.676, 14.189], [0.019, 11.065, 14.172], [2.854, 1.811, 14.227], [2.91, 9.209, 14.206], [0.185, 5.522, 14.654], [-0.083, 12.896, 14.575], [1.65, 3.408, 15.189], [1.563, 10.838, 15.237], [1.572, 0.165, 14.959], [1.473, 7.771, 15.38], [6.7, 14.612, 16.941], [4.311, 13.212, 16.876], [7.121, 12.001, 17.082], [6.005, 17.337, 17.002], [3.828, 15.906, 17.129], [5.262, 20.044, 16.843], [3.042, 18.732, 16.921], [4.859, 22.689, 16.997], [7.842, 21.459, 16.977], [4.51, 25.312, 17.132], [7.305, 24.088, 17.003], [8.007, 13.985, 19.198], [5.588, 12.666, 19.154], [3.149, 11.312, 19.17], [7.481, 16.667, 19.143], [5.102, 15.3, 19.164], [6.972, 19.358, 19.104], [4.576, 18.034, 19.137], [6.493, 21.995, 19.148], [4.07, 20.655, 19.168], [6.034, 24.691, 19.176], [3.578, 23.319, 19.178], [6.52, 14.649, 21.399], [4.106, 13.31, 21.399], [7.002, 11.972, 21.399], [6.037, 17.326, 21.399], [3.623, 15.987, 21.399], [5.554, 20.003, 21.399], [3.14, 18.664, 21.399], [5.071, 22.68, 21.399], [7.968, 21.342, 21.399], [4.589, 25.357, 21.399], [7.485, 24.019, 21.399], [7.968, 13.98, 23.622], [5.554, 12.641, 23.622], [3.14, 11.302, 23.622], [7.485, 16.657, 23.622], [5.071, 15.318, 23.622], [7.002, 19.334, 23.622], [4.589, 17.995, 23.622], [6.52, 22.011, 23.622], [4.106, 20.672, 23.622], [6.037, 24.688, 23.622], [3.623, 23.349, 23.622]]}, "structure_relaxed_by_DFT": {"cell_angstrom": [[5.31, 0.0, 0.0], [0.0, 14.724, 0.0], [0.0, 0.0, 29.122]], "elements": ["O", "O", "O", "O", "O", "O", "Y", "Y", "Al", "Al", "Al", "Al", "Y", "Y", "O", "O", "O", "O", "O", "O", "O", "O", "O", "O", "O", "O", "Y", "Y", "Al", "Al", "Al", "Al", "Y", "Y", "O", "O", "O", "O", "O", "O", "O", "O", "O", "O", "O", "O", "Y", "Y", "Al", "Al", "Al", "Al", "Y", "Y", "O", "O", "O", "O", "O", "O", "O", "O", "O", "O", "O", "O", "Y", "Y", "Al", "Al", "Al", "Al", "Y", "Y", "O", "O", "O", "O", "O", "O", "Mo", "Mo", "Mo", "Mo", "Mo", "Mo", "Mo", "Mo", "Mo", "Mo", "Mo", "Mo", "Mo", "Mo", "Mo", "Mo", "Mo", "Mo", "Mo", "Mo", "Mo", "Mo", "Mo", "Mo", "Mo", "Mo", "Mo", "Mo", "Mo", "Mo", "Mo", "Mo", "Mo", "Mo", "Mo", "Mo", "Mo", "Mo", "Mo", "Mo", "Mo", "Mo", "Mo", "Mo"], "positions_angstrom": [[4.372, 0.128, 5.5], [4.372, 7.49, 5.5], [4.372, 3.552, 5.5], [4.372, 10.914, 5.5], [2.663, 5.521, 6.019], [2.663, 12.883, 6.019], [0.112, 1.84, 6.329], [0.112, 9.202, 6.329], [2.821, 14.673, 6.464], [2.821, 7.311, 6.464], [2.821, 3.731, 6.464], [2.821, 11.093, 6.464], [5.104, 5.521, 6.278], [5.104, 12.883, 6.278], [2.458, 1.84, 6.543], [2.458, 9.202, 6.543], [1.14, 3.955, 7.418], [1.14, 11.317, 7.418], [1.14, 7.088, 7.418], [1.14, 14.45, 7.418], [3.743, 7.078, 8.01], [3.743, 14.44, 8.01], [3.744, 3.965, 8.01], [3.744, 11.327, 8.01], [5.176, 1.84, 8.546], [5.176, 9.202, 8.546], [2.369, 5.521, 8.914], [2.369, 12.883, 8.914], [0.015, 14.723, 8.976], [0.015, 7.361, 8.976], [0.015, 3.682, 8.976], [0.015, 11.044, 8.976], [2.898, 1.84, 9.026], [2.898, 9.202, 9.026], [0.138, 5.521, 9.398], [0.138, 12.884, 9.398], [1.557, 3.358, 10.051], [1.557, 10.72, 10.051], [1.557, 0.323, 10.051], [1.557, 7.685, 10.051], [4.209, 0.33, 10.508], [4.237, 7.674, 10.541], [4.229, 3.372, 10.533], [4.224, 10.715, 10.522], [2.795, 5.526, 11.158], [2.785, 12.874, 11.147], [0.271, 1.829, 11.499], [0.274, 9.215, 11.519], [2.647, 14.725, 11.563], [2.672, 7.36, 11.583], [2.672, 3.678, 11.58], [2.656, 11.041, 11.58], [5.063, 5.528, 11.619], [5.028, 12.86, 11.627], [2.536, 1.851, 11.984], [2.543, 9.192, 11.967], [1.122, 4.01, 12.625], [1.098, 11.355, 12.641], [1.142, 7.045, 12.679], [1.04, 14.416, 12.527], [3.782, 7.057, 13.167], [3.715, 14.442, 13.106], [3.792, 4.009, 13.154], [3.74, 11.293, 13.137], [5.158, 1.854, 13.738], [5.203, 9.199, 13.745], [2.458, 5.493, 14.175], [2.411, 12.884, 14.178], [0.001, 14.71, 14.056], [0.062, 7.362, 14.159], [0.078, 3.682, 14.124], [0.037, 11.059, 14.183], [2.882, 1.799, 14.226], [2.941, 9.228, 14.18], [0.204, 5.52, 14.63], [-0.044, 12.904, 14.522], [1.648, 3.389, 15.162], [1.609, 10.827, 15.212], [1.565, 0.179, 14.943], [1.51, 7.772, 15.37], [6.682, 14.594, 16.915], [4.32, 13.229, 16.859], [7.084, 12.008, 17.072], [6.025, 17.321, 16.984], [3.812, 15.913, 17.124], [5.322, 20.015, 16.853], [3.046, 18.724, 16.927], [4.956, 22.698, 16.98], [7.84, 21.431, 16.998], [4.494, 25.308, 17.097], [7.326, 24.082, 16.978], [8.005, 13.98, 19.19], [5.563, 12.651, 19.149], [3.133, 11.312, 19.156], [7.472, 16.666, 19.139], [5.107, 15.307, 19.162], [6.966, 19.348, 19.115], [4.572, 18.024, 19.136], [6.488, 22.002, 19.157], [4.082, 20.662, 19.149], [6.03, 24.678, 19.175], [3.568, 23.33, 19.177], [6.512, 14.652, 21.363], [4.098, 13.313, 21.363], [6.994, 11.974, 21.363], [6.029, 17.329, 21.363], [3.615, 15.99, 21.363], [5.546, 20.006, 21.363], [3.132, 18.667, 21.363], [5.063, 22.683, 21.363], [7.96, 21.344, 21.363], [4.581, 25.36, 21.363], [7.477, 24.021, 21.363], [7.96, 13.982, 23.586], [5.546, 12.644, 23.586], [3.132, 11.305, 23.586], [7.477, 16.659, 23.586], [5.063, 15.321, 23.586], [6.994, 19.336, 23.586], [4.581, 17.998, 23.586], [6.512, 22.014, 23.586], [4.098, 20.675, 23.586], [6.029, 24.691, 23.586], [3.615, 23.352, 23.586]]}, "notes_on_the_results": {"warnings": ["The ceramic's top, from which the height is taken, is at its highest O, and 0.31 Å above the bare face's. Of the atoms in its outer 1 Å, 3 of 6 O have risen by 0.10 to 0.31 Å, 1 of 6 O has sunk by 0.12 Å and 2 of 4 Y have sunk by 0.10 Å. The rest have kept their heights within 0.1 Å."]}, "run_times": ["search of a film's placings with PET-MAD (124 atoms): 97 s on 16 vCPUs (AMD EPYC).", "r²SCAN+rVV10 relaxation of a slab, 5 runs (44 to 124 atoms): 24 to 395 s each on 16 vCPUs (AMD EPYC).", "r²SCAN+rVV10 levels of a slab (124 atoms): 122 s on 16 vCPUs (Intel Xeon)."]}